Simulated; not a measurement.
{"material": "AlN with Mg on 12.5% of the cation sites and Zr on 12.5% of the cation sites, with the dopants filling whole columns along c, stress-free", "series": ["AlN with 6 Mg on cation sites and 6 Zr on cation sites, in a cell of 48 formula units, stress-free: the dopants' arrangement changes", "AlN with n Mg on cation sites and n Zr on cation sites, in a cell of 48 formula units, with the dopants filling whole columns along c, stress-free: the number n changes"], "method": "Plane-wave PAW DFT in our DFT code, with static nuclei, in a neutral periodic cell of 48 formula units, Al36Mg6Zr6N48. Structures were searched with the learned potential PET-MAD, which also proposed the steps, and relaxed on r²SCAN+rVV10's forces at the k-point (¼, ¼, ¼). Values in r²SCAN, PBEsol and LDA are each relaxed again in that functional, on its own lattice, and HSE06's are single points on the r²SCAN+rVV10 structures. Energies, gaps and charges are taken on four k-points that include Γ, after a search for lower electronic states, which also tries spin in the main method, and in the others if the gap is narrow. A gap is between the last filled and the first empty level there, a defect's included. The smooth cutoff is centred at 570 eV, or 510 eV in HSE06. The cell's size and c/a are free, and it keeps its hexagonal shape. Coordinations are Hoppe's effective ones, with their weighted bond lengths. The dopants' and vacancies' sites aren't searched again in the reversed state, so it can differ in energy. Uniform reversal is a climbing elastic band on which the columns of atoms along c are held in step. The atoms are otherwise free. A barrier is its top over the starting state. That top wasn't tested for a second unstable direction, so a lower way may lie beside it. The polarisation is half the charge that a reversal moves along c, by Berry phases. Those phases, and the images' and the reversed state's energies, are at (¼, ¼, ¼). The steepest slope is the field along c at which the band's own path would run downhill throughout. Nothing is relaxed in a field, so it only estimates the intrinsic coercive field. Real films switch by nuclei and moving walls, at lower fields. The free path holds no atoms, and its barrier depends on the cell's size. It was searched with PET-MAD, on which its way between the saddles rests. The other methods have only the saddle that is highest in the main one.", "known_errors": ["The checks against measurements give mean differences, for r²SCAN+rVV10 unless another method is named. Our marks were set beforehand. A value's is in brackets, and changes between compositions or stresses have to be within 50% of their size, with 80% going the right way.", "The polarisation, against the remanent one of AlScN, AlBN, AlYN, AlGdN, GaScN and ZnMgO films: 7% off on 15 values (mark 10%); the changes are 37% off; 6 of 6 go the right way. This met our marks.", "The steepest slope of a uniform reversal's energy against its polarisation, in stress-free cells, against alloy films' coercive fields: 4.0 times as large on 9 values (mark 50%). This missed our marks. In clamped AlScN it's 6 times. Films switch by nuclei and moving walls.", "That slope's relative changes, against those of coercive fields: the changes are 39% off; 12 of 14 go the right way. This met our marks.", "Barriers have no measured values. Other dopants weren't checked, nor the effects of vacancies.", "VASP's r²SCAN+rVV10 differs by 1% on 6 barriers (of 228 meV per formula unit on average).", "In undoped crystals, on 24 barriers (of 409 meV per formula unit on average), the differences from the RPA are 3% for r²SCAN+rVV10, 4% for r²SCAN, 8% for PBEsol, 4% for LDA and 2% for HSE06.", "The free path is searched twice, the second time harder, and the lower sound one is kept. ", "Our DFT code warns that the Berry phases' mesh is coarse, but 2×2×4 k-points changed 7 polarisations by 0.2% at most.", "Another quasi-random arrangement of the dopants changed 12 uniform barriers by 4% on average, and 19 meV per formula unit at most."], "starting_state": {"r²SCAN+rVV10": {"a_A": 3.21, "c_A": 5.003, "c_over_a": 1.559, "mean_u": 0.3914, "least_and_most_buckling_of_a_column_A": [0.3, 0.63], "volume_per_cation_site_A3": 22.32, "by_element": {"Al": {"coordination": 4.0, "bond_A": 1.898, "bader_charge_e": 2.5}, "Zr": {"coordination": 4.1, "bond_A": 2.078, "bader_charge_e": 2.31}, "Mg": {"coordination": 3.9, "bond_A": 2.065, "bader_charge_e": 1.7}, "N": {"coordination": 3.8, "bond_A": 1.928, "bader_charge_e": -2.37}}}, "gap_eV": {"r²SCAN+rVV10": 3.65, "HSE06": 4.43}}, "uniform_reversal": {"by the layered hexagonal structure": {"motion": "Each buckled layer flattens, and buckles the other way.", "barrier_meV_per_formula_unit": {"r²SCAN+rVV10": 154.1, "r²SCAN": 163.2, "PBEsol": 120.0, "LDA": 116.8, "HSE06": 149.6}, "polarisation_uC_per_cm2": {"r²SCAN+rVV10": 115.2, "r²SCAN": 115.2, "PBEsol": 113.7, "LDA": 115.0}, "steepest_slope_as_a_field_there_and_back_MV_per_cm": {"r²SCAN+rVV10": [21.8, 21.2], "r²SCAN": [22.9, 22.3], "PBEsol": [18.1, 17.5], "LDA": [18.2, 17.5]}, "reversed_state's_energy_meV_per_formula_unit": {"r²SCAN+rVV10": 4.2, "r²SCAN": 4.2, "PBEsol": 4.1, "LDA": 4.3}, "r²SCAN+rVV10": {"anions'_mean_travel_against_the_cations_A": 1.087, "effective_charge_of_an_anion_over_that_travel_e": -2.95, "images": {"charge_switched_uC_per_cm2": [0.0, 7.1, 16.5, 30.5, 50.8, 79.2, 116.7, 154.6, 181.1, 200.4, 213.6, 223.1, 230.3], "energy_meV_per_formula_unit": [0.0, 11.1, 38.9, 79.1, 119.5, 146.5, 154.0, 145.1, 118.3, 79.5, 42.1, 15.0, 4.2], "largest_force_left_eV_per_A": 0.05}}, "top": {"r²SCAN+rVV10": {"a_A": 3.368, "c_A": 4.314, "c_over_a": 1.281, "mean_u": 0.5014, "least_and_most_buckling_of_a_column_A": [-0.03, 0.01], "volume_per_cation_site_A3": 21.2, "by_element": {"Al": {"coordination": 4.3, "bond_A": 1.95, "bader_charge_e": 2.52}, "Zr": {"coordination": 4.8, "bond_A": 2.092, "bader_charge_e": 2.32}, "Mg": {"coordination": 4.9, "bond_A": 2.091, "bader_charge_e": 1.71}, "N": {"coordination": 4.4, "bond_A": 1.981, "bader_charge_e": -2.39}}}, "gap_eV": {"r²SCAN+rVV10": 2.3, "HSE06": 3.04}}}}, "lowest_free_path_found": {"search": "PET-MAD relaxed 10 paths, towards 1 reversed state. The one that was kept, by its r²SCAN+rVV10 top, began as the route by the layered hexagonal structure, taken by single columns. It has 18 high summits in PET-MAD, of which r²SCAN+rVV10 refined 1.", "barrier_meV_per_formula_unit": {"r²SCAN+rVV10": 72.3, "r²SCAN": 70.1, "PBEsol": 69.0, "LDA": 71.0, "HSE06": 68.7}, "r²SCAN+rVV10": {"barrier_eV_per_cell": 3.47, "barrier_over_the_lowest_uniform_one": 0.47, "columns_at_the_top": {"under a fifth of the way": 9, "on their way": 1, "over four fifths of the way": 14}}, "top": {"r²SCAN+rVV10": {"a_A": 3.226, "c_A": 5.011, "c_over_a": 1.553, "mean_u": 0.5231, "least_and_most_buckling_of_a_column_A": [-0.63, 0.62], "volume_per_cation_site_A3": 22.58, "by_element": {"Al": {"coordination": 3.9, "bond_A": 1.894, "bader_charge_e": 2.5}, "Zr": {"coordination": 4.2, "bond_A": 2.092, "bader_charge_e": 2.33}, "Mg": {"coordination": 3.7, "bond_A": 2.054, "bader_charge_e": 1.69}, "N": {"coordination": 3.8, "bond_A": 1.925, "bader_charge_e": -2.38}}}, "gap_eV": {"r²SCAN+rVV10": 3.09, "HSE06": 3.88}}}, "changes": {"from": "AlN with Mg on 12.5% of the cation sites and Zr on 12.5% of the cation sites, stress-free", "the barrier to uniform reversal by the layered hexagonal structure, in meV per formula unit": {"r²SCAN+rVV10": 32.9, "r²SCAN": 33.2, "PBEsol": 28.4, "LDA": 28.9, "HSE06": 32.0, "methods_agree_on_the_sign": "yes"}, "the barrier on the lowest free path found, in meV per formula unit": {"r²SCAN+rVV10": 6.5, "r²SCAN": 7.4, "PBEsol": 5.9, "LDA": 4.9, "HSE06": 6.2, "methods_agree_on_the_sign": "yes"}, "the polarisation that reverses by the layered hexagonal structure, in μC/cm²": {"r²SCAN+rVV10": -2.4, "r²SCAN": -2.7, "PBEsol": -2.4, "LDA": -2.1, "methods_agree_on_the_sign": "yes"}}, "r²SCAN+rVV10_structure_at_the_top_by_the_layered_hexagonal_structure": {"cell_A": [[10.105, 0.0, 0.0], [0.0, 11.668, 0.0], [0.0, 0.0, 8.629]], "fractional_positions": {"Al": "0.9959 0.0007 0.9730; 0.1602 0.2499 0.9721; 0.0008 0.1630 0.2227; 0.1598 0.4119 0.2374; 0.9944 0.0013 0.4724; 0.1596 0.2491 0.4723; 0.9997 0.1627 0.7223; 0.1608 0.4139 0.7046; 0.9989 0.5025 0.9883; 0.1580 0.7556 0.9564; 0.0016 0.6714 0.2223; 0.1587 0.9209 0.2383; 0.9985 0.5035 0.4567; 0.1589 0.7545 0.4884; 0.0014 0.6696 0.7226; 0.1594 0.9208 0.7075; 0.5044 0.2415 0.9558; 0.3292 0.1665 0.2398; 0.5062 0.2412 0.4888; 0.3282 0.1685 0.7061; 0.5030 0.7581 0.9748; 0.5032 0.9251 0.2379; 0.5023 0.7572 0.4712; 0.5021 0.9246 0.7075; 0.6724 0.9974 0.9721; 0.8335 0.2435 0.9877; 0.6687 0.1562 0.2220; 0.6739 0.9979 0.4730; 0.8331 0.2439 0.4573; 0.6707 0.1566 0.7230; 0.6724 0.4997 0.9884; 0.8385 0.7537 0.9881; 0.8370 0.9197 0.2222; 0.6726 0.4996 0.4576; 0.8385 0.7539 0.4571; 0.8379 0.9190 0.7232", "Zr": "0.3304 0.0026 0.9727; 0.5019 0.4022 0.2302; 0.3277 0.4957 0.9563; 0.3265 0.6748 0.2302; 0.8403 0.4106 0.7230; 0.6710 0.6737 0.7231", "Mg": "0.3302 0.0004 0.4731; 0.5035 0.4077 0.7165; 0.3319 0.4973 0.4810; 0.3301 0.6740 0.7175; 0.8399 0.4120 0.2222; 0.6693 0.6736 0.2221", "N": "0.9985 0.0023 0.2232; 0.1636 0.2475 0.2242; 0.9981 0.1643 0.4721; 0.1499 0.4102 0.4697; 0.9985 0.0024 0.7238; 0.1606 0.2490 0.7218; 0.9998 0.1642 0.9744; 0.1509 0.4101 0.9745; 0.0108 0.5094 0.2230; 0.1536 0.7617 0.2219; 0.9988 0.6670 0.4728; 0.1509 0.9152 0.4740; 0.0098 0.5083 0.7239; 0.1537 0.7601 0.7238; 0.9993 0.6666 0.9735; 0.1533 0.9158 0.9738; 0.3286 0.0013 0.2277; 0.5018 0.2262 0.2226; 0.3305 0.1802 0.4749; 0.5178 0.4055 0.4734; 0.3288 0.0018 0.7194; 0.5026 0.2297 0.7231; 0.3298 0.1798 0.9724; 0.5116 0.4069 0.9711; 0.3231 0.4925 0.2241; 0.4983 0.7663 0.2213; 0.3318 0.6827 0.4739; 0.5124 0.9183 0.4730; 0.3224 0.4919 0.7203; 0.5005 0.7663 0.7259; 0.3308 0.6784 0.9703; 0.5100 0.9194 0.9743; 0.6713 0.9962 0.2230; 0.8328 0.2350 0.2224; 0.6708 0.1610 0.4739; 0.8363 0.4137 0.4695; 0.6714 0.9957 0.7239; 0.8337 0.2341 0.7242; 0.6694 0.1613 0.9726; 0.8367 0.4130 0.9776; 0.6674 0.5002 0.2208; 0.8462 0.7588 0.2228; 0.6690 0.6685 0.4702; 0.8351 0.9170 0.4733; 0.6706 0.4997 0.7266; 0.8473 0.7586 0.7242; 0.6689 0.6693 0.9770; 0.8352 0.9173 0.9736"}}, "run_times": ["one route's r²SCAN+rVV10 relaxations and elastic bands in our DFT code, with starts and steps from PET-MAD (96 atoms): 652 s on 8 vCPUs (Intel Xeon 6975P-C).", "a search for paths with PET-MAD, and its r²SCAN+rVV10 saddles in our DFT code, 2 runs (96 atoms): 2,654 to 4,315 s each on 16 vCPUs (AMD EPYC 9755, Intel Xeon 6975P-C).", "r²SCAN+rVV10 single points in our DFT code, with a search for lower electronic states and Bader charges (96 atoms): 575 s on 8 vCPUs (AMD EPYC 9755).", "the phases, bands and saddle relaxed again in r²SCAN, in our DFT code, with steps from PET-MAD (96 atoms): 353 s on 8 vCPUs (AMD EPYC 9755).", "r²SCAN single points in our DFT code, with a search for lower electronic states (96 atoms): 278 s on 8 vCPUs (AMD EPYC 9755).", "the phases, bands and saddle relaxed again in PBEsol, in our DFT code, with steps from PET-MAD (96 atoms): 386 s on 8 vCPUs (AMD EPYC 9755).", "PBEsol single points in our DFT code, with a search for lower electronic states (96 atoms): 57 s on 8 vCPUs (AMD EPYC 9755).", "the phases, bands and saddle relaxed again in LDA, in our DFT code, with steps from PET-MAD (96 atoms): 277 s on 8 vCPUs (AMD EPYC 9755).", "LDA single points in our DFT code, with a search for lower electronic states (96 atoms): 57 s on 8 vCPUs (AMD EPYC 9755).", "HSE06 single points in our DFT code, with a search for lower electronic states (96 atoms): 38 s on one H100.", "r²SCAN+rVV10 single points in our DFT code, with a search for lower electronic states and Berry phases (96 atoms): 528 s on 8 vCPUs (AMD EPYC 9755).", "r²SCAN single points in our DFT code, with a search for lower electronic states and Berry phases (96 atoms): 433 s on 8 vCPUs (AMD EPYC 9755).", "PBEsol single points in our DFT code, with a search for lower electronic states and Berry phases (96 atoms): 89 s on 8 vCPUs (AMD EPYC 9755).", "LDA single points in our DFT code, with a search for lower electronic states and Berry phases (96 atoms): 90 s on 8 vCPUs (AMD EPYC 9755)."]}